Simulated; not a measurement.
{"formula": "Y6Rh5Au", "space_group": "Cmmm", "property": "Mössbauer parameters", "of": {"nucleus": "197Au"}, "method": {"name": "r²SCAN", "program": "dft", "known_error": "Those of linear gold(I) were 11 to 38% too small, and those of square-planar gold(III) up to 1.9 mm/s off, most of all where the measured one is near zero."}, "notes": ["Spin–orbit coupling is left out, which can move the gradients at and beside Au. In our tests it moved some heavy elements' by next to nothing, and Bi's in Bi₂Se₃ by over half.", "The line was fitted to shifts from −1.47 to +2.45 mm/s, so one outside that range may be further off."], "structure": {"cell": {"a": 4.878, "b": 14.622, "c": 6.883}, "sites": [["Y", "4k", 0, 0, 0.2433], ["Y", "8n", 0, 0.3306, 0.2475], ["Rh", "2b", 0.5, 0, 0], ["Rh", "4i", 0, 0.1664, 0], ["Rh", "4j", 0, 0.1674, 0.5], ["Au", "2c", 0.5, 0, 0.5]], "relaxed_in": "r²SCAN", "starting_structure": "a calculated one from the Alexandria database"}, "values": {"sites": {"Au": {"isomer_shift_mm_per_s": null, "quadrupole_splitting_mm_per_s": 0.14, "Vzz_1e21_V_per_m2": 1.25, "asymmetry": 0.38, "Vzz_axis": "along c"}}}, "ground_state": {"method": "r²SCAN", "program": "dft", "energy_above_hull_meV_per_atom": 20, "magnetic_order": "none"}, "notes_on_the_results": {"notes": ["The parameters are for atoms at rest. Velocities are for the γ ray of 77.3 keV. The splitting has the sign of eQVzz, for the ground level's tabulated quadrupole moment Q of +547 mb (Stone, IAEA, INDC(NDS)-0833, 2021).", "At Au the isomer shift comes out as +6.73 mm/s.", "At Au, a coarser mesh of k-points changes the quadrupole splitting by 0.02 mm/s.", "By Löwdin's projections in the DFT code, Au's d orbitals hold 9.57 electrons, and dxy + dx²−y² − (dxz + dyz)/2 − dz² is 0.00, with z along the axis of Vzz. These counts move charge from anions to cations, so they compare only between sites with like neighbours, and to about 0.03 electron. A positive imbalance makes Vzz more positive, but uneven p orbitals, which aren't counted, often outweigh it.", "The isomer shift is against a source in Pt, from the density at the nucleus by a straight line that is fitted to the measured shifts of 12 sites. It misses those by nearly a fifth of their range, so the shift isn't given as a value."]}, "run_times": {"this_property": ["r²SCAN single point with electric field gradients (12 atoms, 756 k-points): 3.1 min on 4 vCPUs (Intel Xeon).", "r²SCAN single point with electric field gradients on a coarser k-mesh as a check (12 atoms, 420 k-points): 92 s on 4 vCPUs (Intel Xeon).", "r²SCAN single point (12 atoms, 360 k-points): 17 s on 16 vCPUs (AMD EPYC).", "Together these used 23 vCPU-minutes."]}}